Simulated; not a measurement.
{"formula": "Sr2Ir5B4", "space_group": "Fmmm", "property": "surface energy and work function", "of": {"face": "(0 0 1)", "terminations": ["2 Ir, with Sr at 1.22 Å beneath it as cut", "Sr, with 2 B at 0.14 Å beneath it as cut"]}, "method": {"name": "r²SCAN on a slab", "program": "dft", "known_error": "In our r²SCAN tests, work functions were 0.2 eV too low on average and up to 0.7 (37 faces of 16 crystals), and five elements' mean surface energies within 21% of measurement; compounds' are untested."}, "notes": ["The surface stress is rough: in our test on one face of a metal, it went from 0.8 to 1.9 N/m with the mesh and the thickness.", "The slab's two sides differ, so its energy and stress are their means, and any pair of numbers is in the order of the terminations.", "The slab is bare and stoichiometric. A learned potential (PET-OMat) chose its cut and starting positions, from which r²SCAN relaxed it, with its middle held. A reconstruction may have been missed, and no other thickness was tried.", "The values leave out spin–orbit coupling."], "structure": {"cell": {"a": 5.563, "b": 10.104, "c": 11.3}, "sites": [["Sr", "8i", 0, 0, 0.3577], ["Ir", "4a", 0, 0, 0], ["Ir", "8e", 0.25, 0.25, 0], ["Ir", "8f", 0.25, 0.25, 0.25], ["B", "16m", 0, 0.1622, 0.1296]], "relaxed_in": "r²SCAN", "starting_structure": "a calculated one, made by putting other elements into a structure from the Materials Project or the Crystallography Open Database and relaxing it with the learned potential PET-OMat", "slab": {"atoms": 22, "thickness_A": 11.3, "surface_cell": {"a": 5.56, "b": 5.77, "gamma": 61.2}}}, "values": {"mean_surface_energy_J_per_m2": 2.34, "work_function_eV": [4.26, 1.4], "mean_tensile_surface_stress_averaged_over_directions_N_per_m": 1.3, "outer_atoms_move_out_from_slab_middle_A": [{"Ir": -0.12}, {"Sr": 0.14}]}, "ground_state": {"method": "r²SCAN", "program": "dft", "energy_above_hull_meV_per_atom": 13, "magnetic_order": "none"}, "notes_on_the_results": {"notes": ["The cut breaks 14.2 Ir–B (2.14 Å), 14.2 Sr–B (3.05 Å), 14.2 Sr–Ir (3.13 Å), 7.1 Ir–Ir (2.83 Å) and 7.1 Sr–Sr (3.70 Å) bonds per nm², for the two new faces together.", "Another cut of this face gives 2.17 J/m²."]}, "run_times": {"this_property": ["The learned potential PET-OMat, first guess at the structure, which DFT may not use (11 atoms): 8 s on 4 vCPUs (Intel Xeon).", "The learned potential PET-OMat, screening and relaxations of candidate slabs, 3 runs (at most 112 atoms): from 68 s (1 face) to 7.4 min (13 faces) on 16 vCPUs (AMD EPYC), summing to 10 min.", "r²SCAN relaxation in a fixed cell, 5 runs (cell with vacuum): from 30 s (22 atoms, 49 k-points, 5 steps) to 3.3 min (66 atoms, 24 k-points, 7 steps) on 16 vCPUs (Intel Xeon), summing to 9.3 min.", "r²SCAN single point, 10 runs: from 22 s (11 atoms, 1,200 k-points) to 4.0 min (66 atoms, 54 k-points, cell with vacuum) on 16 vCPUs (Intel Xeon), summing to 17 min.", "Together these used 9.8 vCPU-hours.", "These runs were for 5 cuts of its faces together."]}}